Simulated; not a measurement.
{"formula": "Sr2Ti2As2OF2", "space_group": "I4/mmm", "property": "surface energy and band edges", "of": {"face": "(1 0 3)", "terminations": ["TiO, with As at 0.77 Å beneath it as cut", "As, with F at 0.09 Å beneath it as cut"]}, "method": {"name": "r²SCAN on a slab", "program": "dft", "known_error": "Magnets with a gap are untested, and on ten faces of other crystals ionisation energies were on average 0.8 eV too low in r²SCAN and 0.4 eV off in HSE06, and up to 1.7 and 1.1 too low."}, "notes": ["Those differ slightly, which adds to the error of any difference between the runs, and can by itself fail a check.", "The slab was started in the crystal's magnetic order, and no other was tried at the face.", "The moments are sizes, for each element's outermost atoms, however deep those lie. Each is within a sphere whose radius is about 0.4 of its atom's shortest bond, so a change in that bond at the face changes the value by that alone.", "The slab's two sides differ, so its energy and stress are their means, and any pair of numbers is in the order of the terminations.", "The slab's atoms weren't shaken in DFT, so any distortion that orders the orbitals at the face may have been missed. In our tests with a U on six faces whose ions have a choice of orbitals, shaking lowered two surface energies, by 12 and 23%.", "The slab is bare and stoichiometric. A learned potential (PET-OMat) chose its cut and starting positions, from which r²SCAN relaxed it, with its middle held. A reconstruction may have been missed.", "The remaining notes are on the crystal's structure and ground state.", "r²SCAN can choose the wrong magnetic order, or give one to a crystal that really has none."], "caution": "The crystal's structure or ground state is in some doubt; see the notes after the results.", "structure": {"cell": {"a": 4.048, "c": 19.511}, "sites": [["Sr", "4e", 0, 0, 0.1774], ["Ti", "4c", 0, 0.5, 0], ["As", "4e", 0, 0, 0.4081], ["O", "2a", 0, 0, 0], ["F", "4d", 0, 0.5, 0.25]], "relaxed_in": "r²SCAN", "starting_structure": "a calculated one from the Materials Project", "slab": {"atoms": 108, "thickness_A": 20.6, "surface_cell": {"a": 8.1, "b": 11.67, "gamma": 80.0}}}, "values": {"mean_surface_energy_J_per_m2": 0.89, "ionisation_energy_eV": [3.06, 3.74], "electron_affinity_eV": [2.81, 3.49], "mean_tensile_surface_stress_averaged_over_directions_N_per_m": 1.5, "outer_atoms_move_out_from_slab_middle_A": [{"Ti": -0.14, "O": -0.01}, {"As": -0.1}], "moment_within_spheres_of_topmost_atoms_μB": [{"Ti": 0.68}, {"Ti": 0.19}], "their_moment_within_spheres_in_the_crystal_μB": [{"Ti": 0.46}, {"Ti": 0.46}]}, "ground_state": {"method": "r²SCAN", "program": "dft", "energy_above_hull_meV_per_atom": 0, "magnetic_order": "antiferromagnetic"}, "notes_on_the_results": {"notes": ["A calculation of the band edges in HSE06 failed.", "The cut breaks 8.6 Sr–As (3.31 to 3.32 Å), 4.3 Sr–F (2.47 Å), 4.3 Ti–As (2.69 to 2.72 Å), 4.3 Ti–Ti (2.82 to 2.90 Å) and 2.2 Ti–O (2.02 Å) bonds per nm², besides 2.2 Sr–O (3.46 Å) contacts, for the two new faces together.", "The remaining notes are on the crystal's structure and ground state.", "In its magnetic order, a distortion shifts atoms by up to 0.03 Å, which is averaged out in the structure that is given.", "Without a U, the gap in r²SCAN of a compound with moments on an open d shell can be several times too narrow."]}, "run_times": {"this_property": ["The learned potential PET-OMat, first guess at the structure, which DFT may not use (36 atoms): 9 s on 4 vCPUs (AMD EPYC).", "The learned potential PET-OMat, screening and relaxations of candidate slabs, 5 runs: from 41 s (at most 96 atoms, 1 face) to 2.8 min (at most 96 atoms, 6 faces) on 16 vCPUs (AMD EPYC), summing to 7.8 min.", "r²SCAN single point, 16 runs (spin-polarised): from 31 s (36 atoms, 4×4×4 k-mesh) to 12 min (108 atoms, 12 k-points, cell with vacuum) on 16 vCPUs (AMD EPYC), summing to 71 min.", "r²SCAN single point, 4 runs (108 atoms, spin-polarised, cell with vacuum): from 13 min to 65 min (both of those: 42 k-points) on 32 vCPUs, summing to 2.0 h.", "r²SCAN relaxation in a fixed cell, 6 runs (spin-polarised, cell with vacuum): from 5.0 min (72 atoms, 6 k-points, 7 steps) to 15 min (72 atoms, 9 k-points, 9 steps) on 16 vCPUs, summing to 58 min.", "r²SCAN relaxation in a fixed cell (108 atoms, 20 k-points, spin-polarised, cell with vacuum, 17 steps): 33 min on 32 vCPUs (AMD EPYC).", "r²SCAN single point with band energies, 4 runs (spin-polarised): from 12 s (36 atoms, 12 k-points, bands at 1 k-point) to 15 min (108 atoms, 12 k-points, bands at 17 k-points, cell with vacuum) on 16 vCPUs (AMD EPYC), summing to 30 min.", "HSE06 single point with band energies, 3 runs (36 atoms, 12 k-points, spin-polarised): from 97 s (bands at 4 k-points) to 2.2 min (bands at 11 k-points) on 32 vCPUs (AMD EPYC), summing to 5.9 min.", "PBEsol+U single point, 2 runs (36 atoms, 9 k-points, spin-polarised): 36 to 73 s each on 4 vCPUs (AMD EPYC).", "PBEsol+U search for the lowest filling of the orbitals (36 atoms, 9 k-points, spin-polarised, light settings): 7.5 min on 16 vCPUs (AMD EPYC).", "HSE06 single point with band energies (36 atoms, 12 k-points, bands at 4 k-points, spin-polarised): 11 min on 32 vCPUs (AMD EPYC).", "HSE06 single point, unfinished, 3 runs (72 atoms, spin-polarised, cell with vacuum): from 5.0 h (4 k-points) to 5.0 h (6 k-points) on 32 vCPUs (AMD EPYC), summing to 15 h.", "r²SCAN single point, 3 runs (spin-polarised, cell with vacuum): from 14 min (72 atoms, 12 k-points) to 74 min (72 atoms, 49 k-points) on 16 vCPUs (AMD EPYC), summing to 2.3 h.", "r²SCAN single point, 2 runs (108 atoms, 49 k-points, spin-polarised, cell with vacuum): 56 min to 1.7 h each on 32 vCPUs (AMD EPYC).", "r²SCAN relaxation in a fixed cell, 2 runs (72 atoms, spin-polarised, cell with vacuum): 26 min (9 k-points, 6 steps) and 61 min (25 k-points, 4 steps) on 16 vCPUs (AMD EPYC).", "r²SCAN relaxation in a fixed cell (108 atoms, 25 k-points, spin-polarised, cell with vacuum, 6 steps): 2.1 h on 32 vCPUs (AMD EPYC).", "r²SCAN single point with band energies (108 atoms, 49 k-points, bands at 13 k-points, spin-polarised, cell with vacuum): 93 min on 32 vCPUs (AMD EPYC).", "Together these used 879 vCPU-hours.", "These runs were for 4 cuts of its faces together."]}}